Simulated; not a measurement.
{"formula": "PdAsO4", "space_group": "C2/c", "property": "electric field gradients and quadrupole couplings", "method": {"name": "r²SCAN", "program": "dft", "known_error": "In our tests on 74 crystals, none a known magnet or with a U, 83 quadrupole couplings lay typically 10% from the measured ones, but small ones can be far off, and in four salts with nearly degenerate d orbitals Fe's Mössbauer splittings were mostly 1.6 to 3 times too large."}, "notes": ["The gradients are for atoms at rest. Vzz is the tensor's principal value of largest size. A coupling is the size of eQVzz/h, for the isotope's tabulated quadrupole moment Q (Stone, IAEA, INDC(NDS)-0833, 2021). A site's number counts its element's sites in the structure's order.", "The gradients are those of the magnetic state, whose order, uneven filling of the orbitals or slight distortion can give a site a gradient or an asymmetry that the structure's symmetry forbids. Where it makes a site's atoms differ, the largest is given. An NQR line leaves out the hyperfine field of that order, which would split it.", "The remaining notes are on the crystal's structure and ground state.", "r²SCAN can choose the wrong magnetic order, or give one to a crystal that really has none."], "caution": "Some of these results are doubtful; see the notes after them.", "structure": {"cell": {"a": 8.072, "b": 5.688, "c": 7.819, "beta": 96.58}, "sites": [["Pd", "4c", 0.25, 0.25, 0], ["As", "4e", 0, 0.0705, 0.25], ["O", "8f", 0.021, 0.2355, 0.0746], ["O", "8f", 0.1755, 0.1034, 0.7837]], "relaxed_in": "r²SCAN", "starting_structure": "a calculated one from the Alexandria database"}, "values": {"sites": {"Pd": {"Vzz_1e21_V_per_m2": null}, "As": {"Vzz_1e21_V_per_m2": -5.36, "asymmetry": 0.74, "Vzz_axis": "at 34° to its shortest bond (to O)", "isotope": "75As", "quadrupole_coupling_size_MHz": 40.3, "highest_NQR_line_MHz": 21.9}, "O1": {"Vzz_1e21_V_per_m2": 13.0, "asymmetry": 0.95, "isotope": "17O", "quadrupole_coupling_size_MHz": 8.07, "highest_NQR_line_MHz": 2.15}, "O2": {"Vzz_1e21_V_per_m2": 10.7, "asymmetry": 0.02, "isotope": "17O", "quadrupole_coupling_size_MHz": 6.64, "highest_NQR_line_MHz": 1.99}}}, "ground_state": {"method": "r²SCAN", "program": "dft", "energy_above_hull_meV_per_atom": 116, "magnetic_order": "antiferromagnetic"}, "notes_on_the_results": {"notes": ["In 10²¹ V/m², Vzz comes out as −15.7 (asymmetry 0.65) at Pd. That isn't given as a value, since it's what is left of large parts that cancel, on which our codes have disagreed.", "By Löwdin's projections, As's p orbital along the axis of Vzz holds 0.66 electrons, and the two across it 0.65 each on average. These counts move charge from anions to cations, so they compare only between sites with like neighbours, and to about 0.03 electron. In our tests an imbalance of under 0.2 electron followed the gradient poorly.", "Where the asymmetry is near 1, Vzz's sign and axis say little.", "The remaining notes are on the crystal's structure and ground state.", "Without a U, the gap in r²SCAN of a compound with moments on an open d shell can be several times too narrow."]}, "run_times": {"this_property": ["r²SCAN single point with electric field gradients (24 atoms, 250 k-points, spin-polarised): 96 s on 16 vCPUs (Intel Xeon).", "r²SCAN single point (24 atoms, 250 k-points, spin-polarised): 90 s on 16 vCPUs (AMD EPYC).", "Together these used 50 vCPU-minutes."]}}